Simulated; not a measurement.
{"formula": "BiTiNbO6", "space_group": "P-31c", "property": "refractive index and optical absorption", "method": {"name": "r²SCAN by independent particles, moved to HSE06's gap, without excitons, local fields, phonons or spin–orbit coupling", "program": "dft", "known_error": "In our tests on 54 crystals with direct gaps over 1.2 eV, it missed the refractive index measured below the gap by 3% on average, while Abbe numbers were about a quarter too high, and absorption near the edge was often only half the measured."}, "notes": ["If p, d or f levels of Bi form a band edge, spin–orbit coupling mixes them, which can brighten a weak or forbidden transition, though not one that parity forbids, and can shrink the spread between polarisations.", "The onsets share the error of HSE06's gap. In our tests on 25 oxides of early transition metals to which it gave 2 to 4 eV, HSE06 missed the measured gap, mostly an edge of absorption, by 0.4 eV on average, and was usually too wide.", "The remaining notes are on the crystal's structure and ground state.", "With spin–orbit coupling a gap in r²SCAN is usually too narrow, so it needn't be nearer the real one than the gap without."], "caution": "Some of these results are doubtful; see the notes after them.", "structure": {"cell": {"a": 5.216, "c": 9.884}, "sites": [["Bi", "2b", 0, 0, 0], ["Ti", "2c", "1/3", "2/3", 0.25], ["Nb", "2d", "2/3", "1/3", 0.25], ["O", "12i", 0.0036, 0.3707, 0.1412]], "relaxed_in": "r²SCAN", "starting_structure": "a calculated one from the Alexandria database"}, "values": {"refractive_index_at_long_wavelengths": 2.38, "electronic_permittivity": 5.67, "refractive_index_at_589_nm": 2.49, "refractive_index_at_589_nm_by_polarisation": {"across c": 2.51, "along c": 2.46}, "birefringence_at_long_wavelengths": 0.056, "birefringence_at_589_nm": 0.053, "abbe_number": 16, "onset_of_direct_absorption_at_1_per_μm_eV": 3.19, "onset_above_band_gap_eV": 0.41, "onset_of_direct_absorption_at_10_per_μm_eV": 4.05, "direct_absorption_at_589_nm_per_μm": 0, "efficiency_of_an_ideal_solar_cell_0.5_μm_thick_by_direct_absorption_percent": 2.4}, "ground_state": {"method": "r²SCAN", "program": "dft", "energy_above_hull_meV_per_atom": 21, "magnetic_order": "none"}, "notes_on_the_results": {"notes": ["Every transition is moved up by 0.84 eV, which makes the least direct gap 3.07 eV, as in HSE06. The band gap in HSE06 is 2.79 eV, and without phonons nothing is absorbed between the two.", "The transition across r²SCAN's least direct gap, at Γ, is weak: its Kane energy 2|p|²/m is 0.67 eV, as a mean over polarisations (1.0 across c and 0.00 along c). That is summed over the 2 transitions within about 0.03 eV of the lowest. The first transition at that point whose mean Kane energy is 1 eV or more lies 1.90 eV higher.", "Some polarisation reaches 1 per μm at 3.13 eV, and at 3.71 eV all of them do, a spread of 0.58 eV. By axis, it is first reached at 3.13 eV across c and 3.71 eV along c.", "Up to 10 eV, the mean ε₂, smoothed by 0.1 eV, has peaks of 5.7 at 4.4 eV, 9.0 at 5.3 eV and 6.9 at 7.5 eV.", "Sunlight (AM1.5G) offers 3.2 mA/cm² above the band gap of 2.79 eV, of which a film 500 nm thick on a mirror, with no reflection at its front, absorbs 1.1 by direct transitions. With only the radiative loss of a perfect absorber with that gap, a film's efficiency would be 2.4%.", "Spin–orbit coupling, which is left out, narrows the least direct gap by 0.52 eV, and may move the onsets by as much. The Abbe number would be lower, with the edge so near to blue light. A solar cell's efficiency could be far from this one.", "The remaining notes are on the crystal's structure and ground state.", "Another structure of this formula, one from the Materials Project in space group P1, lies 11 meV per atom below the crystal.", "Without spin–orbit coupling, a wide gap in r²SCAN of an oxide of Bi is typically within about 10% of the measured edge of absorption."]}, "run_times": {"this_property": ["HSE06 single point with band energies (18 atoms, 48 k-points, bands at 2 k-points): 28 s on 16 vCPUs (AMD EPYC).", "r²SCAN single point with independent-particle optics (18 atoms, 75 k-points, 148 bands, k·p interpolation between the k-points): 56 s on 4 vCPUs (AMD EPYC).", "r²SCAN single point with independent-particle optics (18 atoms, 75 k-points, 1 k-point for the optics, 46 empty bands): 14 s on 4 vCPUs (AMD EPYC).", "Together these used 12 vCPU-minutes."]}}